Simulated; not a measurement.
{"formula": "V2MnRh3", "space_group": "Cmmm", "property": "magnetic moments under pressure", "method": {"name": "r²SCAN, from cells of slightly less and more volume with the shape and atoms relaxed, at 0 K", "program": "dft", "known_error": "In our tests of r²SCAN on three strongly magnetic metals, the net moment's fall with pressure was within 12% of the measured one in two of them, but three times too small in YFe₂, and in 29 crystals whose d ln m/d ln V was 1 or more, another meta-GGA found no magnetic order in half, and typically differed by a factor of two in the rest."}, "notes": ["r²SCAN can give V, Cr or Mn moments that are too large, or that the real metal lacks, and may then make it far too soft. In one test, on ten metals in which a third or more of the atoms were of those elements and had at least 1 μB, three bulk moduli were 24 to 43% below the measured ones, and the rest within 18%.", "The remaining notes are on the crystal's structure and ground state.", "r²SCAN can give a metal moments that are too large, or that the real one lacks, and can choose the wrong order."], "values": {"log_moment_slope_with_log_volume": 1.58, "hydrostatic_bulk_modulus_GPa": 201}, "structure": {"cell": {"a": 3.91, "b": 11.738, "c": 3.561}, "sites": [["V", "4i", 0, 0.3326, 0], ["Mn", "2a", 0, 0, 0], ["Rh", "2c", 0.5, 0, 0.5], ["Rh", "4j", 0, 0.1683, 0.5]], "relaxed_in": "r²SCAN", "starting_structure": "a calculated one from the Alexandria database"}, "ground_state": {"method": "r²SCAN", "program": "dft", "energy_above_hull_meV_per_atom": 13, "magnetic_order": "ferrimagnetic"}, "notes_on_the_results": {"notes": ["With 2% less and more volume (steps of 0.02 in ln V), and the shape and atoms relaxed, in the same magnetic order, the pressure changes by +4.22 and −3.81 GPa, which is a bulk modulus of 201 GPa. Each 1% of volume changes a by 0.43%, b by 0.36% and c by 0.21%.", "The integral of the spin density's size, which is 1.20 μB per atom, changes by −3.12% when squeezed and by +3.19% when stretched, so d ln m/d ln V is 1.58. The net moment changes by −0.015 and +0.011 μB per formula unit."]}, "run_times": {"this_property": ["r²SCAN relaxation in a fixed cell, 6 runs (6 atoms, 1,080 k-points, spin-polarised): from 13 s (1 step) to 22 s (3 steps) on 16 vCPUs (AMD EPYC), summing to 1.8 min."]}}